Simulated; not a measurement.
{"step": "RuO2* → RuO* + O*", "face": "Ru(10-11)", "about": "Part of a network of reactions for the thermal atomic layer deposition of Ru on itself. The slab was cut from the crystal at rev-vdW-DF2's lattice (a = 2.711, c = 4.276 Å), and is 6.5 Å thick, with its lowest 50% of atoms held. In rev-vdW-DF2 its surface energy is 10% above that of the lowest face that was tried, (0001). In rev-vdW-DF2's tests of this slab with Cl, CO and an adatom, a finer k-mesh than the energies' moved an energy of adsorption by up to 0.02 eV (1.0%), a wider cell (where the site was the same) by 0.008 eV (0.4%), and more held layers by 0.09 eV (4.8%), where the percentages are of those energies' mean size.", "method": "Plane-wave PAW DFT in our DFT code. rev-vdW-DF2 made the structures and vibrations, from starts that learned potentials proposed, and r²SCAN+rVV10, optB88-vdW and RPBE are single points on those structures. optB88-vdW is close kin to rev-vdW-DF2, so their agreement shows little, and RPBE has no dispersion, so it binds large fragments too weakly. A star marks what is adsorbed. Each fragment is alone in its cell on a clean face, where a film that grows is crowded and rough. Energies are electronic, with no zero-point energy unless they say so. The slab is Ru56, with its lowest 28 atoms held, in a cell of 0.93 nm² by 22.5 Å, with a dipole correction. Its k-mesh is 2×2 shifted for structures and 3×3 for energies, which are extrapolated from a Gaussian smearing of 0.2 eV. Each energy had a search for lower electronic states. rev-vdW-DF2's also tested for a magnet, and the other methods have spin only where it found one. Wavenumbers are with the slab held still, so by the reduced mass the stretch of a bond to one of its atoms is too low, by up to about half where that atom is much the lighter. Reactants and products are each at their lowest found, and apart, from runs that aren't among those timed here. Free molecules and solids were relaxed in rev-vdW-DF2 too, in cells and meshes of their own, and each method has one cutoff for them and the slab. Atoms count as bonded within 1.22 times the sum of their covalent radii plus 0.1 Å, and hollows of different stacking aren't told apart.", "search": "The learned potential PET-MAD began 18 scans and 40 guesses with the bonds half made, and refined the lowest, which it also tried at 24 other places. Another learned potential climbed from 32 copies of the lowest tops. DFT tried 4 of the lowest paths, and a lower one may exist. Moves between sites and conformers are taken to be faster than the step. One calculator jumped between all these structures, which is the likely cause of any warning on its trajectory's energy.", "known_errors": ["Against 15 barriers of small molecules on Ru, Rh, Ir and NiAl, derived from measurements (three are those of functionals that match molecular beams, one of them RPBE), the mean absolute error was 0.41 eV (46% of the mean size) in rev-vdW-DF2, 0.50 (55%) in r²SCAN+rVV10, 0.35 (39%) in optB88-vdW and 0.16 (18%) in RPBE. On average rev-vdW-DF2 put the 7 from the gas 0.56 eV (77%) too low, the 5 splittings on the surface 0.29 eV (31%) too low and the 3 recombinations 0.28 eV (22%) too high. In rev-vdW-DF2, 29 differences between them of over 0.2 eV (0.87 on average) were 58% off, and 86% had the right sign. So rev-vdW-DF2 missed our pass mark (0.2 eV and 25%, with differences under 50% off and 85% right in sign). RPBE met it. Trends between faces are barely tested. No measured case had a halogen, a precursor or a large ligand, or was on Mo or a silicide.", "In all 26 whole reactions that were checked against tabulated enthalpies (of metal halides, carbonyls and RuO₄), all four methods put the way from the gaseous precursor to the film too far uphill, by a mean 1.6 to 1.9 eV a molecule (47% to 57% of the mean size). Their spread doesn't show this error, and how it's shared among the steps is unknown.", "A random 162 steps were searched again on PET-MAD alone, about three times as hard and from another seed. In rev-vdW-DF2 its top was over 0.1 eV lower (about 14% of a typical barrier) in 24, and that much higher in 11. Only 10 of the lower ones were converged saddles that lead to the products, and those were at most 0.5 eV lower.", "As a test of the program alone, VASP made r²SCAN+rVV10 single points on the same structures for 1099 steps of smaller fragments without spin. Its barriers differed from our DFT code's by a mean 0.004 eV (0.6% of their mean size), and by at most 0.03."], "outcome": "The top is a saddle that was converged on DFT's forces, with a negative curvature along its mode. DFT relaxations from its two sides gave the structures before and after it. Those could stop at 0.05 eV/Å, so either may be a shelf and no true minimum.", "top_above_the_reactants_eV": {"rev-vdW-DF2": 0.71, "r²SCAN+rVV10": 0.82, "optB88-vdW": 0.69, "RPBE": 0.41, "range": "0.41 eV, 62% of their mean size (0.13 eV without RPBE)"}, "top_above_the_free_molecule_eV": {"rev-vdW-DF2": -5.55, "r²SCAN+rVV10": -5.98, "optB88-vdW": -5.43, "RPBE": -4.35, "range": "1.63 eV, 31% of their mean size (0.55 eV without RPBE)", "signs": "agree"}, "reaction_energy_eV": {"rev-vdW-DF2": -0.11, "r²SCAN+rVV10": -0.12, "optB88-vdW": -0.1, "RPBE": -0.18, "range": "0.08 eV, 63% of their mean size (0.02 eV without RPBE)", "signs": "agree"}, "rates": {"about": "By transition-state theory, at kT/h over the highest in free energy of the top and the two sides, with no tunnelling, diffusion or count of equivalent paths. Where two fragments meet, a constant is per site, and is to be multiplied by both coverages. The adsorbate's atoms vibrate harmonically on a rigid slab, with imaginary modes and those under 50 cm⁻¹ raised to that, which understates the entropy of what is loosely bound.", "°C": [200, 300, 400], "forward": {"rev-vdW-DF2_zero_point_change_to_the_top_eV": -0.02, "rev-vdW-DF2_prefactor_over_the_top_at_300_°C_per_s": "2.7e+13", "log10_rate_constant_per_s": {"rev-vdW-DF2": [6.1, 7.4, 8.4], "r²SCAN+rVV10": [4.9, 6.4, 7.5], "optB88-vdW": [6.2, 7.5, 8.4], "RPBE": [9.3, 10.0, 10.6], "range": [4.4, 3.6, 3.1], "range_without_RPBE": [1.3, 1.1, 0.9]}}, "backward": {"rev-vdW-DF2_zero_point_change_to_the_top_eV": -0.02, "rev-vdW-DF2_prefactor_over_the_top_at_300_°C_per_s": "2.5e+13", "log10_rate_constant_per_s": {"rev-vdW-DF2": [4.9, 6.4, 7.5], "r²SCAN+rVV10": [3.6, 5.3, 6.6], "optB88-vdW": [5.2, 6.6, 7.7], "RPBE": [7.3, 8.4, 9.2], "range": [3.7, 3.1, 2.6], "range_without_RPBE": [1.6, 1.3, 1.1]}}, "from_the_gas": {"about": "Of an ideal gas that is trapped at every collision, and then either leaves or takes this step, on 15 sites a nm².", "collisions_per_site_and_s_at_10_Pa": [7000.0, 6400.0, 5900.0], "log10_chance_per_collision": {"rev-vdW-DF2": [0.0, 0.0, 0.0], "r²SCAN+rVV10": [0.0, 0.0, 0.0], "optB88-vdW": [0.0, 0.0, 0.0], "RPBE": [0.0, 0.0, 0.0], "range": [0.0, 0.0, 0.0], "range_without_RPBE": [0.0, 0.0, 0.0]}}}, "in_rev-vdW-DF2": {"apart": {"RuO2*": "Ru to 4 Ru; O to 2 Ru (×2)", "RuO*": "Ru to 4 Ru; O to 2 Ru", "O*": "O to 3 Ru"}, "along_the_path": {"before": {"eV_against_the_top_on_the_structures_mesh": -0.17, "parting_Ru1–O2_Å": 1.95, "bonded": "Ru to 4 Ru; O to 2 Ru"}, "top": {"eV_against_the_top_on_the_structures_mesh": 0.0, "parting_Ru1–O2_Å": 2.32, "bonded": "Ru to 4 Ru; O to 3 Ru"}, "after": {"eV_against_the_top_on_the_structures_mesh": -0.15, "parting_Ru1–O2_Å": 2.89, "bonded": "Ru to 4 Ru; O to 3 Ru"}}, "at_the_top": {"bonds_to_the_slab_Å": {"Ru1–Ru(s)": [2.52, 2.53, 2.58, 2.58], "O2–Ru(s)": [2.04, 2.04, 2.17]}, "own_bonds_Å": {"Ru1–O2": 2.32, "Ru1–O3": 1.69}, "bader_charge_e": -0.75, "bader_charges_e": {"Ru1": 0.73, "O2": -0.85, "O3": -0.62}, "work_function_eV": {"clean": 5.2, "with_it": 5.82}, "d_band_centre_of_the_bonded_atoms_when_clean_eV": -1.38, "largest_move_of_a_slab_atom_Å": 0.11, "wavenumbers_cm-1": "187i 92 94 176 186 203 331 487 910", "structure_Å": "Ru1 0.00 0.00 1.58; O2 -2.31 0.00 1.36; O3 0.53 0.00 3.18; Ru(s) 1.06 -1.37 -0.26; Ru(s) 1.06 1.37 -0.26; Ru(s) -1.56 -1.41 0.09; Ru(s) -1.56 1.41 0.09; Ru(s) -3.77 0.00 -0.24"}}, "notes": ["No barrier was sought between the gas and its adsorbed state."], "run_times": ["a search for a fragment's poses with the learned potential PET-MAD (59 atoms): 507 s on 16 vCPUs (Intel Xeon).", "a search for a step's saddles with the learned potential PET-MAD (59 atoms): 388 s on 16 vCPUs (AMD EPYC).", "rev-vdW-DF2 search for a saddle and its ends in our DFT code, with the learned potential PET-MAD choosing the steps, 2 runs (59 atoms): 350 to 1,596 s each on 16 vCPUs (AMD EPYC, Intel Xeon).", "rev-vdW-DF2 relaxation of a slab in our DFT code (56 atoms): 27 s on 16 vCPUs (AMD EPYC).", "rev-vdW-DF2 single point on a slab in our DFT code, with a search for lower electronic states, 3 runs (56 to 59 atoms): 19 to 864 s each on 16 vCPUs (AMD EPYC, Intel Xeon).", "r²SCAN+rVV10 single point on a slab in our DFT code, with a search for lower electronic states, 2 runs (56 to 59 atoms): 134 to 204 s each on 16 vCPUs (AMD EPYC, Intel Xeon).", "optB88-vdW single point on a slab in our DFT code, with a search for lower electronic states, 2 runs (56 to 59 atoms): 45 to 121 s each on 16 vCPUs (AMD EPYC, Intel Xeon).", "RPBE single point on a slab in our DFT code, with a search for lower electronic states, 2 runs (56 to 59 atoms): 65 to 108 s each on 16 vCPUs (Intel Xeon).", "searches for saddles and their ends with a learned potential, and not DFT (59 atoms): 17 s on one shared H100.", "rev-vdW-DF2 force constants of an adsorbate by finite differences in our DFT code (59 atoms): 287 s on 16 vCPUs (AMD EPYC)."]}